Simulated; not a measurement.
{"formula": "ScRhGe", "space_group": "Pnma", "property": "orbital make-up of the electronic states", "method": {"name": "r²SCAN, with Löwdin's projections of the states", "program": "our DFT code", "known_error": "In our tests on 61 crystals, our DFT code and VASP agreed within 0.05 eV on a centre and 1 point on a share nine times in ten, but another choice of orbitals often changes a share by 10 to 60% of itself, and typically moves a centre by 0.1 eV, or by 0.3 for an early metal's d and 0.7 for a metal's p."}, "notes": ["Our DFT code projects the states on free atoms' orbitals, made orthogonal by Löwdin's method, and our own script averages over energy, so counts and shares are approximate.", "A shell's centre is the mean energy of the middle 80% of its filled states, over all its element's atoms, and its marks are the means around their 10% and 90% points. Its count includes its share of the bonds, so a formally empty shell has one too.", "Energies are from the Fermi level, and states are counted down to −12 eV, or −17 for Sc 3d, Ge 4s and Ge 4p. A shell may have gaps between its marks, so its centre is a mean and needn't be a level. Weight in a distant band can pull a mark far out, and the centre too.", "Densities of states are of both spins, and are converged to about 5%, except beside narrow peaks and in dips. Those at the Fermi level are averaged over about 0.1 eV, so beside a steep edge they take in its tail.", "The rest of the states lies in shells that aren't named, such as most elements' outer s, or in no orbital, as between the atoms. Most metals' empty p shells aren't projected on, so their neighbours' counts and shares take in part of that weight.", "The d shell of Sc is wide enough to take in part of the neighbours' states, so its weight in the filled states and at the Fermi level can be too high."], "structure": {"cell": {"a": 6.548, "b": 4.128, "c": 7.387}, "sites": [["Sc", "4c", 0.0113, 0.25, 0.1956], ["Rh", "4c", 0.1557, 0.25, 0.5625], ["Ge", "4c", 0.2783, 0.25, 0.8867]], "relaxed_in": "r²SCAN", "starting_structure": "a calculated one from the Materials Project"}, "values": {"filled_shells": {"Sc 3d": {"electrons_per_atom": 1.8, "centre_eV": -2.14, "lower_mark_eV": -6.2, "upper_mark_eV": -0.4}, "Rh 4d": {"electrons_per_atom": 8.4, "centre_eV": -2.92, "lower_mark_eV": -4.7, "upper_mark_eV": -1.3}, "Ge 4s": {"electrons_per_atom": 1.4, "centre_eV": -9.38, "lower_mark_eV": -10.2, "upper_mark_eV": -5.3}, "Ge 4p": {"electrons_per_atom": 3.1, "centre_eV": -3.4, "lower_mark_eV": -5.2, "upper_mark_eV": -0.7}}, "states_at_the_fermi_level_per_eV_per_atom": 0.34, "mean_states_per_eV_per_atom_in_ranges_from_the_fermi_level": {"−1.5 to 0 eV": 0.59, "−0.3 to 0 eV": 0.39, "0 to 0.3 eV": 0.35, "0 to 1.5 eV": 0.55}, "shares_at_the_fermi_level_percent": {"Sc 3d": 44, "Rh 4d": 27, "Ge 4p": 22, "Ge 4s": 2, "the rest": 6}, "states_at_the_fermi_level_per_eV_per_atom_of_its_element": {"Sc 3d": 0.45, "Rh 4d": 0.28, "Ge 4s": 0.016, "Ge 4p": 0.22}}, "ground_state": {"method": "r²SCAN", "program": "our DFT code", "energy_above_hull_meV_per_atom": 0, "magnetic_order": "none"}, "notes_on_the_results": {"notes": ["Within 1.5 eV of the Fermi level the density of states, per eV and atom and averaged over about 0.1 eV, is highest (0.95) at +0.65 eV. It stays above half of that from +0.33 to +0.93 eV. Within 1.5 eV of the Fermi level it is lowest (0.34) at +0.05 eV."]}, "run_times": {"this_property": ["Our DFT code, r²SCAN single point with density of states (12 atoms, 270 k-points, 1,440-point k-mesh for the density of states): 22 s on 16 vCPUs (AMD EPYC)."]}}